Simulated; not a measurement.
{"formula": "FeSbS", "space_group": "P2_1/c", "property": "point defect", "of": {"defect": "Br on S's site"}, "method": {"name": "DD-RSH-CAM supercell at one k-point, with the atoms held where r²SCAN left them after a search in PBEsol, and corrected for its size", "program": "VASP 6.6.1, with our DFT code for the band gap and the permittivities, and pydefect 0.10.1 for the correction", "known_error": "Seventeen donors' levels were 0.19 eV from measured ones on average, but the six deeper than 0.1 eV were 0.4 off and the worst 1.7."}, "notes": ["Charges from +1 to −1 were calculated, in a supercell of 72 atoms whose images lie 11.2 Å apart. There, at one mean-value k-point, away from Γ, VASP relaxed eleven defect structures with PBEsol, and then, with r²SCAN, the best at each charge that the defect held. A relaxation stops, often at its first step in the second functional, once it is predicted to gain under 4 meV more in the first or 8 meV in the second, and that gain is counted. One that runs out of steps may have up to 50 meV left. The size correction (after Kumagai and Oba) uses a static permittivity of 33 to 35 by axis.", "VASP then ran DD-RSH-CAM on three of the defect's structures and on the perfect cell, with the atoms held. Those are the states that were stable in r²SCAN or might become so, and the hybrid hasn't tested any other charge. The valence-band top is the perfect cell's highest level, moved by r²SCAN's step from its k-point to the true top, and the gap of 0.6 eV is DD-RSH-CAM's by our DFT code. These values leave out spin–orbit coupling, which hardly changes the ground state's gap. DD-RSH-CAM's share of exact exchange falls from 100% at short range to 4% at long range, which is the inverse of the crystal's electronic permittivity, and is half way between at 0.3 Å. Where a band edge is made of d levels whose shell isn't full, DD-RSH-CAM's gap can be far too wide: by 1 to 3 eV in the monoxides from MnO to NiO (Liu et al., 2020, J. Phys.: Condens. Matter 32, 015502). In our tests it is 0.7 eV too wide in TiO₂, whose shell is empty, and in LiCoO₂, whose cobalt has no moment, it is 6.5 eV where HSE06 gives 4.2."], "caution": "Some of these results are doubtful; see the notes after them.", "structure": {"cell": {"a": 6.018, "b": 5.908, "c": 5.996, "beta": 112.19}, "sites": [["Fe", "4e", 0.1986, 0.0169, 0.1972], ["Sb", "4e", 0.3527, 0.6319, 0.1305], ["S", "4e", 0.1415, 0.137, 0.8288]], "relaxed_in": "r²SCAN", "starting_structure": "a measured one from the Crystallography Open Database"}, "values": {"stable_charges": null, "transition_levels": null}, "ground_state": {"method": "r²SCAN", "program": "our DFT code", "energy_above_hull_meV_per_atom": 114, "magnetic_order": "none"}, "notes_on_the_results": {"notes": ["Its levels in DD-RSH-CAM aren't settled, since not every run finished soundly.", "Counting from the valence-band top, the study from r²SCAN's energies, in HSE06's gap of 1.3 eV, has (+1/0) at 0.70 eV; (0/−1) at 1.26 eV. That puts (+1/0) 0.62 eV and (0/−1) 0.05 eV below HSE06's conduction-band bottom.", "These further numbers aren't settled. By DD-RSH-CAM's own states, at +1 and −1, (+1/−1) lies 0.01 eV above the valence-band top.", "The remaining notes are on the crystal's structure and ground state.", "Without spin–orbit coupling, a narrow gap in r²SCAN of a compound of Sb, Te, Hg or Tl can be too wide as well as too narrow."]}, "run_times": {"this_property": ["Our DFT code, r²SCAN DFPT permittivity and Born charges with their ground state (12 atoms, 120 k-points, further k-points of its own for the field's response): 25 s on 16 vCPUs (AMD EPYC).", "Our DFT code, RPA@r²SCAN dielectric matrix at one q-point with its ground state (12 atoms, 4 k-points, 823 empty bands, 150 eV screening cutoff): 23 s on 16 vCPUs (AMD EPYC).", "Our DFT code, DD-RSH-CAM single point, 2 runs (12 atoms, 80 k-points): 2.1 to 2.7 min each on 16 vCPUs (AMD EPYC).", "Our DFT code, DD-RSH-CAM's screened stand-in single point with band energies (12 atoms, 80 k-points, bands at 4 k-points): 2.8 min on 16 vCPUs (AMD EPYC).", "Our DFT code, r²SCAN single point (12 atoms, 48 k-points): 9 s on 4 vCPUs (AMD EPYC).", "Our DFT code, HSE06 single point with band energies (12 atoms, 80 k-points, bands at 4 k-points): 2.6 min on 16 vCPUs (AMD EPYC).", "Our DFT code, HSE06 single point (12 atoms, 80 k-points): 82 s on 16 vCPUs (AMD EPYC).", "Our DFT code, r²SCAN single point with band energies (12 atoms, 96 k-points, bands at 4 k-points): 12 s on 4 vCPUs (AMD EPYC).", "Our DFT code, r²SCAN DFPT Γ-point phonons, permittivity and Born charges with their ground state (12 atoms, 120 k-points, further k-points of its own for the field's response): 58 s on 16 vCPUs (AMD EPYC).", "pydefect, finite-size charge corrections, 12 runs: 2 to 4 s each on 4 vCPUs (AMD EPYC), summing to 39 s.", "Its runs, timed or not, include those on the perfect crystal, and the semilocal search for the defect's structures."]}}